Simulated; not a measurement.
{"formula": "Ba2CaIr3O12", "space_group": "C2/m", "property": "Bader charges", "method": {"name": "r²SCAN, with Bader's analysis of the density", "program": "our DFT code", "known_error": "In our tests on over 100 crystals, our DFT code's and VASP's mean charges of an element differed by 0.01 e in the median, and by about 0.3 e at most, in perchlorates, where our DFT code's match a calculation with all the electrons."}, "notes": ["Sites are numbered by element in the order of the structure's list, and are given only where an element's atoms differ by 0.05 e or more.", "A Bader charge is not an oxidation state: in a salt it's usually smaller, and in an alloy it also counts how the atoms share the space.", "Our own script averages the atoms' charges, and gives any maximum of the density on a bond between two like atoms of a non-metal or metalloid to those atoms.", "Electrons between the atoms, as in an electride, count as an atom's unless the density has a maximum there.", "The values leave out spin–orbit coupling.", "The remaining notes are on the crystal's structure and ground state.", "Without a U, r²SCAN can turn an insulating oxide or halide with moments into a metal.", "The magnetic orders were compared without spin–orbit coupling, which is strong on Ir, and can change which is lowest.", "r²SCAN can give a metal moments that are too large, or that the real one lacks, and can choose the wrong order."], "caution": "The crystal's structure or ground state is in some doubt; see the notes after the results.", "structure": {"cell": {"a": 11.936, "b": 7.135, "c": 7.17, "beta": 124.66}, "sites": [["Ba", "4i", 0.4015, 0, 0.643], ["Ca", "2a", 0, 0, 0], ["Ir", "2c", 0, 0, 0.5], ["Ir", "4e", 0.25, 0.25, 0], ["O", "4i", 0.1107, 0, 0.3923], ["O", "4i", 0.2276, 0, 0.0808], ["O", "8j", 0.1004, 0.2233, 0.6873], ["O", "8j", 0.1276, 0.3125, 0.0692]], "relaxed_in": "r²SCAN", "starting_structure": "a calculated one from the Alexandria database"}, "values": {"mean_charges_e": {"Ba": 1.69, "Ca": 1.64, "Ir": 2.26, "O": -0.98}, "charges_of_unlike_sites_e": {"Ir1": 2.14, "Ir2": 2.32, "O1": -1.03, "O2": -0.99, "O3": -0.98, "O4": -0.96}, "mean_basin_volumes_Å3": {"Ba": 25.4, "Ca": 11.8, "Ir": 10.8, "O": 13.0}}, "ground_state": {"method": "r²SCAN", "program": "our DFT code", "energy_above_hull_meV_per_atom": 61, "magnetic_order": "ferromagnetic", "kind_of_order_is_decided_in_this_method": false}, "notes_on_the_results": {"notes": ["The remaining notes are on the crystal's structure and ground state.", "The crystal's relaxation began in space group R-3m with 18 atoms in the primitive cell, and didn't keep that symmetry.", "The magnetic order is undecided, since an order that lay near or below parallel spins in rougher runs has no final run on this structure.", "Spin–orbit coupling takes the ground state's density of states at the Fermi level from 0.21 to 0.30 per eV per atom."]}, "run_times": {"this_property": ["Our DFT code, r²SCAN single point with Bader charges (72 atoms, 128 k-points, spin-polarised): 13 min on 16 vCPUs (AMD EPYC)."]}}